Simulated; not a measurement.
{"material": "amorphous SiO₂/largely crystalline HfO₂ with an oxide layer of 50% Ga and 50% Mo", "family": "dipole layers between amorphous silica and largely crystalline hafnia", "design": {"dopant": "Ga", "codopant": "Mo", "share": 50}, "added_cations_1e14_per_cm2": {"Ga": 3.63, "Mo": 3.63}, "method": "Learned potentials made this structure. NEP89 quenched the two films, and PET-MAD relaxed them, and then, with every mass set to 25 u, melted the middle of the stack at 5000 K, held it at 3200 K for 4.5 ps, cooled it to 1400 K in 9 ps and then to 100 K, and relaxed it. r²SCAN at 500 eV (PAW, Γ point, dipole correction) then relaxed it for up to 12 steps, towards 0.12 eV/Å. Atoms tagged 0 stayed where the potentials put them, and those tagged 2 moved as one body. The undoped stacks' and crystalline oxides' values were calculated beforehand in the DFT code, with the same PAW files. A threshold shift is the vacuum step of a blank, which is the same stack with a layer of HfO₂, less this stack's.", "check_against_measurements": "This method missed its check: for six elements, differences between mean shifts were 0.32 V off, where 0.25 was allowed and predicting no change gives 0.44. That supports a large change's direction, and not its size. The other quantities are unchecked. No measured shift was compared for Ga. No measured shift was compared for Mo.", "limits": "There is no silicon channel, gate metal or fixed charge, and the layer was put at the interface by hand. The potentials have no explicit long-range electrostatics. PET-MAD's energies favour large dipoles more than r²SCAN's do, so it probably exaggerates differences between layers. The slab's free faces can set its gap. The melt's height is fixed by an assumed volume for each oxide, which the added thickness mostly repeats.", "note": "This is one small glass. Its step scatters from glass to glass by 0.6 to 1.2 V, depending on the layer, so only the mean of many is a prediction. A state's shares are as the DFT code divides it among the atoms, and another division would give other shares.", "zero_of_the_shifts": "The blank only adds HfO₂ to HfO₂, which should shift nothing, yet its vacuum step lies 0.26 ± 0.05 V from that of the stack with no layer, for an unknown cause. So the zero of these shifts is unsure by about that much, and those from the blank were mostly more negative than the measured ones.", "threshold_shift_of_all_cells_V": {"mean": -0.004, "standard_error": 0.075, "cells": 128, "mean_from_the_stack_with_no_layer": 0.261}, "r2SCAN": {"vacuum_step_hafnia_less_silica_eV": -1.756, "slab_gap_eV": 1.644, "highest_filled_state_shares": {"Si": 0.01, "O": 0.95, "Hf": 0.0, "Mo": 0.0, "Ga": 0.03}, "lowest_empty_state_shares": {"Si": 0.0, "O": 0.34, "Hf": 0.05, "Mo": 0.6, "Ga": 0.0}, "threshold_shift_V": 0.228, "largest_force_left_eV_per_angstrom": 0.119, "dopants": {"Ga": {"effective_coordination_number": 3.4, "oxygen_bond_angstrom": 1.81, "share_of_its_oxygens_on_Si": 0.5, "share_of_its_oxygens_on_Hf": 0.43}, "Mo": {"effective_coordination_number": 4.69, "oxygen_bond_angstrom": 1.836, "share_of_its_oxygens_on_Si": 0.2, "share_of_its_oxygens_on_Hf": 0.55}}, "Si_O_Si_bridges": 42, "oxygens_on_one_Si": 12, "O_O_bonds": 0}, "structure_from_the_learned_potentials": {"cell_angstrom": [10.5, 10.5, 30.0], "elements": "Si O O O O O O O O O Si O Si O O Si Si Si O O O O Si O O O O O Si O O Si O O O Si Si O O O O O O O O Si O Si O O Si Si Si O Si Si Si Si O O Si O O Si O O O Si O O Si O O O Hf Hf Hf O O Hf Hf O O O O Hf O O O Hf O O Hf O O O Hf O O Hf Hf Hf O Hf O O O O Hf O Hf O O O Hf Hf O O O O Hf O Hf O Hf O O O O Hf O O O O O O O Hf O O O O Hf Hf O Mo O Ga O O O O O Mo Ga O Mo Ga O O O O O O O Mo O O O Ga", "tags": "10111111100010110000100100100100111111000100100010111111100011001100011121121111111122221112121212122121122122222111212221212212122211211121122211111111111111111111111111", "positions_angstrom": [[6.498, 3.95, 11.602], [1.604, 3.578, 8.773], [9.16, 1.573, 9.662], [0.525, 2.743, 10.92], [7.059, 5.226, 12.459], [8.122, 9.683, 9.994], [7.003, 0.659, 11.804], [5.811, 4.604, 10.303], [5.58, 9.218, 10.66], [5.848, 6.997, 9.135], [1.526, 3.075, 7.24], [8.261, 9.441, 5.508], [8.06, 1.768, 12.324], [1.726, 1.472, 7.174], [9.631, 6.3, 11.976], [3.516, 7.597, 15.048], [8.939, 3.014, 6.155], [4.393, 4.19, 7.182], [9.164, 0.213, 7.632], [5.529, 4.785, 6.123], [4.299, 0.911, 10.7], [5.599, 0.946, 6.337], [9.341, 0.075, 6.014], [7.805, 2.122, 13.88], [7.541, 5.536, 7.693], [2.897, 3.779, 6.576], [1.537, 3.65, 13.981], [0.413, 10.182, 5.752], [8.28, 0.438, 8.952], [8.286, 6.788, 14.076], [4.138, 5.215, 8.414], [7.196, 8.347, 6.141], [0.169, 5.328, 9.845], [7.476, 8.725, 12.476], [0.728, 0.079, 10.329], [10.314, 1.328, 10.764], [1.368, 9.248, 9.637], [7.87, 1.887, 16.389], [1.435, 9.415, 7.992], [3.192, 10.084, 6.104], [8.231, 4.339, 5.451], [9.548, 1.125, 12.184], [5.116, 2.912, 7.877], [6.744, 0.899, 8.667], [8.51, 6.841, 9.774], [7.1, 5.345, 6.133], [7.702, 2.66, 7.178], [7.386, 6.855, 8.637], [2.907, 9.175, 10.168], [7.171, 6.848, 5.453], [1.098, 4.066, 10.219], [4.896, 5.817, 9.713], [4.494, 1.538, 12.201], [5.505, 2.827, 12.208], [4.319, 9.972, 9.95], [8.553, 5.615, 12.992], [7.034, 9.645, 11.221], [1.708, 10.411, 6.736], [7.702, 8.119, 7.67], [9.097, 1.572, 5.363], [2.644, 3.732, 12.806], [3.856, 4.717, 13.193], [4.488, 10.1, 8.333], [6.295, 1.896, 7.475], [0.47, 7.944, 10.112], [3.042, 2.204, 12.503], [5.653, 8.899, 6.158], [4.717, 10.113, 6.724], [10.487, 3.394, 6.665], [2.1, 4.529, 11.431], [9.977, 6.667, 10.427], [3.942, 6.532, 10.768], [4.702, 6.048, 24.637], [1.141, 6.047, 20.984], [5.232, 7.786, 20.208], [6.141, 9.552, 23.11], [3.093, 10.345, 17.116], [0.978, 2.308, 21.066], [6.452, 9.438, 20.955], [7.6, 0.755, 20.503], [2.145, 7.89, 20.235], [1.136, 3.967, 19.253], [6.499, 4.023, 18.944], [9.026, 5.876, 20.586], [2.26, 6.05, 24.586], [0.89, 2.551, 23.105], [9.953, 9.55, 24.637], [5.026, 0.801, 22.819], [3.672, 9.25, 20.552], [7.643, 4.328, 20.457], [9.008, 9.74, 20.669], [10.275, 7.801, 22.822], [7.082, 0.303, 17.045], [5.027, 7.799, 22.824], [7.269, 9.866, 15.008], [10.276, 4.301, 22.821], [2.606, 0.682, 20.39], [2.26, 2.551, 24.578], [9.879, 9.289, 13.578], [8.806, 4.299, 24.214], [6.144, 2.55, 23.115], [0.013, 5.731, 19.14], [9.953, 6.05, 24.637], [8.368, 7.791, 20.728], [9.143, 1.153, 19.005], [5.026, 4.299, 22.823], [2.302, 0.798, 22.623], [7.611, 4.438, 15.905], [0.892, 6.051, 23.111], [2.26, 9.554, 24.584], [3.554, 4.298, 24.211], [7.511, 2.553, 24.593], [7.554, 4.296, 22.63], [7.29, 7.703, 19.066], [2.739, 4.645, 20.441], [10.358, 9.883, 19.096], [7.554, 0.806, 22.63], [2.884, 8.865, 15.86], [7.553, 7.8, 22.629], [4.701, 9.549, 24.634], [3.554, 0.798, 24.209], [8.907, 2.542, 20.969], [6.14, 6.049, 23.113], [6.452, 6.187, 20.996], [3.555, 7.799, 24.212], [7.511, 9.554, 24.584], [3.688, 6.47, 20.711], [2.304, 4.302, 22.624], [9.266, 3.95, 18.989], [8.806, 7.8, 24.213], [9.954, 2.549, 24.634], [10.275, 0.8, 22.819], [6.82, 7.195, 16.521], [1.851, 9.372, 18.521], [4.702, 2.548, 24.637], [6.31, 2.485, 20.976], [9.254, 6.13, 17.554], [5.056, 2.676, 19.274], [7.511, 6.051, 24.586], [1.942, 6.422, 18.656], [10.221, 3.078, 16.017], [2.304, 7.8, 22.628], [0.891, 9.55, 23.109], [8.807, 0.8, 24.213], [2.685, 7.339, 13.657], [8.566, 3.245, 15.233], [5.131, 0.011, 16.412], [3.624, 6.107, 17.767], [3.793, 1.01, 18.747], [3.541, 6.266, 15.987], [3.889, 4.438, 18.714], [4.995, 8.097, 14.541], [8.53, 9.553, 17.819], [10.29, 2.542, 19.686], [3.468, 6.313, 12.451], [9.183, 4.33, 13.76], [8.46, 8.628, 14.141], [1.332, 2.552, 15.328], [7.872, 3.093, 11.391], [6.44, 1.033, 18.822], [3.545, 2.694, 20.657], [4.528, 7.577, 18.434], [4.779, 0.469, 13.357], [1.106, 9.672, 20.916], [2.176, 1.264, 16.151], [8.224, 7.579, 17.333], [1.022, 1.175, 18.991], [10.214, 7.842, 19.444], [9.188, 8.277, 15.878], [5.36, 9.851, 14.62]]}, "structure_after_r2SCAN": {"cell_angstrom": [10.5, 10.5, 30.0], "elements": "Si O O O O O O O O O Si O Si O O Si Si Si O O O O Si O O O O O Si O O Si O O O Si Si O O O O O O O O Si O Si O O Si Si Si O Si Si Si Si O O Si O O Si O O O Si O O Si O O O Hf Hf Hf O O Hf Hf O O O O Hf O O O Hf O O Hf O O O Hf O O Hf Hf Hf O Hf O O O O Hf O Hf O O O Hf Hf O O O O Hf O Hf O Hf O O O O Hf O O O O O O O Hf O O O O Hf Hf O Mo O Ga O O O O O Mo Ga O Mo Ga O O O O O O O Mo O O O Ga", "tags": "10111111100010110000100100100100111111000100100010111111100011001100011121121111111122221112121212122121122122222111212221212212122211211121122211111111111111111111111111", "positions_angstrom": [[6.484, 4.032, 11.598], [1.604, 3.578, 8.773], [9.139, 1.598, 9.654], [0.532, 2.76, 10.91], [7.049, 5.323, 12.436], [8.114, 9.701, 10.014], [6.987, 0.75, 11.775], [5.783, 4.648, 10.3], [5.542, 9.3, 10.666], [5.848, 6.997, 9.135], [1.526, 3.075, 7.24], [8.261, 9.441, 5.508], [8.041, 1.864, 12.29], [1.726, 1.472, 7.174], [9.619, 6.42, 11.98], [3.276, 7.765, 14.941], [8.939, 3.014, 6.155], [4.393, 4.19, 7.182], [9.164, 0.213, 7.632], [5.529, 4.785, 6.123], [4.258, 1.013, 10.651], [5.599, 0.946, 6.337], [9.341, 0.075, 6.014], [7.777, 2.264, 13.833], [7.541, 5.536, 7.693], [2.897, 3.779, 6.576], [1.472, 3.794, 13.944], [0.413, 10.182, 5.752], [8.28, 0.438, 8.952], [8.245, 6.916, 14.081], [4.138, 5.215, 8.414], [7.196, 8.347, 6.141], [0.116, 5.331, 9.849], [7.38, 8.815, 12.49], [0.678, 0.089, 10.322], [10.294, 1.359, 10.754], [1.355, 9.275, 9.633], [7.615, 2.149, 16.324], [1.435, 9.415, 7.992], [3.192, 10.084, 6.104], [8.231, 4.339, 5.451], [9.523, 1.205, 12.178], [5.116, 2.912, 7.877], [6.744, 0.899, 8.667], [8.501, 6.86, 9.775], [7.1, 5.345, 6.133], [7.702, 2.66, 7.178], [7.386, 6.855, 8.637], [2.883, 9.248, 10.191], [7.171, 6.848, 5.453], [1.079, 4.09, 10.202], [4.868, 5.848, 9.704], [4.449, 1.65, 12.152], [5.485, 2.918, 12.212], [4.288, 10.044, 9.944], [8.528, 5.748, 12.982], [6.994, 9.732, 11.21], [1.708, 10.411, 6.736], [7.702, 8.119, 7.67], [9.097, 1.572, 5.363], [2.609, 3.854, 12.793], [3.805, 4.852, 13.192], [4.488, 10.1, 8.333], [6.295, 1.896, 7.475], [0.48, 7.954, 10.094], [3.014, 2.332, 12.488], [5.653, 8.899, 6.158], [4.717, 10.113, 6.724], [10.487, 3.394, 6.665], [2.066, 4.606, 11.401], [9.971, 6.7, 10.415], [3.908, 6.586, 10.738], [4.423, 6.408, 24.539], [0.866, 6.399, 20.895], [4.944, 8.137, 20.098], [5.862, 9.912, 23.012], [2.898, 10.508, 17.026], [0.694, 2.7, 20.972], [6.179, 9.779, 20.854], [7.319, 1.095, 20.395], [1.86, 8.235, 20.148], [0.86, 4.311, 19.165], [6.21, 4.355, 18.845], [8.741, 6.222, 20.505], [1.982, 6.41, 24.487], [0.612, 2.911, 23.007], [9.674, 9.91, 24.538], [4.747, 1.161, 22.721], [3.397, 9.588, 20.459], [7.348, 4.684, 20.349], [8.73, 10.088, 20.576], [9.996, 8.161, 22.724], [6.829, 0.557, 16.945], [4.748, 8.159, 22.725], [7.111, 10.017, 14.968], [9.998, 4.661, 22.723], [2.334, 1.018, 20.276], [1.982, 2.911, 24.48], [9.783, 9.397, 13.559], [8.528, 4.659, 24.116], [5.865, 2.91, 23.017], [-0.267, 6.064, 19.063], [9.674, 6.41, 24.538], [8.092, 8.143, 20.639], [8.866, 1.494, 18.915], [4.747, 4.659, 22.724], [2.023, 1.158, 22.525], [7.452, 4.681, 15.752], [0.613, 6.411, 23.012], [1.982, 9.914, 24.485], [3.275, 4.658, 24.113], [7.232, 2.913, 24.494], [7.275, 4.656, 22.532], [7.006, 8.034, 18.968], [2.455, 4.979, 20.345], [10.08, 10.221, 18.998], [7.275, 1.166, 22.532], [2.658, 9.045, 15.745], [7.274, 8.16, 22.531], [4.422, 9.91, 24.536], [3.276, 1.159, 24.11], [8.616, 2.884, 20.879], [5.862, 6.409, 23.014], [6.172, 6.545, 20.895], [3.276, 8.159, 24.114], [7.232, 9.914, 24.485], [3.414, 6.822, 20.604], [2.025, 4.662, 22.526], [8.978, 4.284, 18.912], [8.527, 8.16, 24.114], [9.676, 2.909, 24.536], [9.996, 1.16, 22.72], [6.594, 7.537, 16.397], [1.57, 9.676, 18.438], [4.423, 2.908, 24.539], [6.022, 2.828, 20.869], [8.955, 6.403, 17.491], [4.775, 2.992, 19.164], [7.232, 6.411, 24.487], [1.661, 6.757, 18.574], [10.068, 3.241, 16.022], [2.025, 8.16, 22.53], [0.612, 9.91, 23.011], [8.528, 1.16, 24.115], [2.484, 7.446, 13.54], [8.422, 3.446, 15.19], [4.909, 0.178, 16.324], [3.336, 6.431, 17.693], [3.527, 1.292, 18.647], [3.267, 6.459, 15.914], [3.609, 4.78, 18.646], [4.771, 8.218, 14.448], [8.279, 9.854, 17.738], [9.998, 2.883, 19.609], [3.397, 6.428, 12.412], [9.164, 4.462, 13.738], [8.36, 8.762, 14.135], [1.152, 2.739, 15.293], [7.854, 3.182, 11.351], [6.176, 1.341, 18.715], [3.263, 3.015, 20.542], [4.204, 7.961, 18.321], [4.713, 0.553, 13.279], [0.832, 10.016, 20.824], [1.984, 1.421, 16.077], [7.973, 7.878, 17.275], [0.744, 1.51, 18.92], [9.917, 8.178, 19.36], [9.074, 8.533, 15.897], [5.221, 9.942, 14.565]]}, "run_times": ["melt and quench of 2 cells with the learned potential PET-MAD, 64 runs (170 atoms): 2,516 to 6,238 s each on 4 vCPUs (AMD EPYC, Intel Xeon).", "r²SCAN relaxation, 128 runs (170 atoms): 104 to 777 s each on 16 vCPUs (AMD EPYC, Intel Xeon).", "HSE06 single point, 4 runs (170 atoms): 717 to 987 s each on 16 vCPUs (AMD EPYC, Intel Xeon)."]}